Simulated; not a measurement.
{"series": "Selective deposition: AlMe₃ [trimethylaluminium], after each inhibitor, on two surfaces. The first is bare W(110), and the second is amorphous SiO₂ with 4.1 OH per nm²", "what_changes": "the inhibitor", "about": "These values are gathered from the members' own records, and the series may have further members that aren't given here. A pair of members is compared in the methods that have both. The methods disagree on it if two put it in opposite orders, each by more than any stated margin, and it's otherwise too close to tell if one is within that margin. Signs are counted likewise. A percentage is null where the mean size is within the margin. Agreement between methods doesn't show that they're right.", "quantities": [{"quantity": "the inhibitor's binding energy on the first clean surface less that on the second, in eV, which is negative where the first binds it more strongly", "methods_and_checks": ["Plane-wave PAW DFT, on periodic slabs. Learned potentials quenched any glass and proposed the poses and paths, and r²SCAN+rVV10 refined the lowest, so it gives the structures, bond lengths and charges. The other functionals' energies are single points on those structures, with hybrids only where the slab has a gap. A lower pose or path may exist, and only a few sorts of first reaction were searched. This method's transition states missed our check against measurements: r²SCAN+rVV10 put 18 of 19, mostly of small molecules on silicon and metals, lower against the gas than experiments do, and was off by 0.38 eV on average (76% of their mean size, or 3.7 decades in a rate at 250 °C), and rev-vdW-DF2 by 0.30 eV (59%). A second check judged r²SCAN+rVV10's mean errors by pass marks that we fixed beforehand. Its measurements are mostly of small molecules, and its desorptions mostly of weakly bound ones, near 200 K. The 55 free-energy barriers to desorption from metals were 22% off, mostly too high, which passes, but is no better than guessing one value for all (rev-vdW-DF2 was 30% off, mostly too low, and misses). Without Au and Ag r²SCAN+rVV10's error is 32%, which would miss. The 31 on bare oxides and graphite were 18% off, which passes (rev-vdW-DF2 was 29% off, and misses). The 20 prefactors of desorption were 1.5 decades off, mostly too high, which only just passes, but is no better than guessing one value for all. The 16 free-energy barriers to a first reaction on metals were 26% off, mostly too low, which misses (rev-vdW-DF2 was 26% off, mostly too low, and misses). The 14 free-energy barriers to a layer's decomposition on metals were 51% off, mostly too high, which misses, and is no better than guessing one value for all (rev-vdW-DF2 was 50% off, and misses). The worst was four times too high, in a perfect layer that left its fragments no free site, and 3 more layers gave no value. The 10 chances that a precursor reacts at a collision were 4.2 decades off, too high in 8, which misses, and is no better than guessing one value for all (rev-vdW-DF2 was 4.0 decades off, too high in 8, and misses). About half of those references are our estimates from the dose that saturates a face, whereas the calculation is for its best site. The 12 chances that H₂ or CH₄ reacts at a collision with a metal were 1.6 decades off, too high in 12, which passes (rev-vdW-DF2 was 1.0 decades off, too high in 10, and passes). The 43 full layers' densities were 27% off, which misses. On metals the outcome was right for 42 of 43 molecules that react on heating, and 18 of 27 that leave whole, which misses. Another 5 of its slowest cases hadn't ended. No rate was checked for a precursor of Mo, Ru or Hf, on a native oxide, or for any precursor on a layer. These are calculated steps on ideal slabs, and no forecast of whether or where a film grows, even where the methods agree. A rule that we built on such steps called 22 of 50 published cases of selective deposition rightly (44%), where always saying “no selectivity” gets 25."], "members": [{"member": "AcOH [acetic acid]", "note": "Its binding on W(110) has these doubts. The bound molecule has a bond far longer than in the gas (C–O, by 21%), so it's only loosely called whole.", "r²SCAN+rVV10": -1.02, "rev-vdW-DF2": -0.78, "optB88-vdW": -0.65}, {"member": "BuSH [butanethiol]", "r²SCAN+rVV10": -1.22, "rev-vdW-DF2": -0.97, "optB88-vdW": -0.68}, {"member": "SiMe₂(NMe₂)₂ [bis(dimethylamino)dimethylsilane]", "r²SCAN+rVV10": -0.65, "rev-vdW-DF2": -0.37, "optB88-vdW": -0.17}, {"member": "SiMe₃(NMe₂) [(dimethylamino)trimethylsilane]", "r²SCAN+rVV10": -0.3, "rev-vdW-DF2": -0.05, "optB88-vdW": 0.16}, {"member": "aniline", "r²SCAN+rVV10": -2.55, "rev-vdW-DF2": -2.17, "optB88-vdW": -1.6}], "agreement": {"margin": 0.05, "all methods": {"on_each_member's_sign": {"agree": 4, "disagree": 1}, "on_each_pair's_order": {"agree": 9, "disagree": 0, "too_close_to_tell": 1}}, "rev-vdW-DF2 against r²SCAN+rVV10": {"on_each_member's_sign": {"agree": 4, "disagree": 0, "too_close_to_tell": 1}, "on_each_pair's_order": {"agree": 10, "disagree": 0}, "mean_difference": 0.28, "mean_absolute_difference_as_percent_of_the_mean_size": 24.4, "mean_absolute_difference_in_changes_between_members_as_percent_of_their_mean_size": 6.1}, "optB88-vdW against r²SCAN+rVV10": {"on_each_member's_sign": {"agree": 4, "disagree": 1}, "on_each_pair's_order": {"agree": 9, "disagree": 0, "too_close_to_tell": 1}, "mean_difference": 0.56, "mean_absolute_difference_as_percent_of_the_mean_size": 48.8, "mean_absolute_difference_in_changes_between_members_as_percent_of_their_mean_size": 24.5}}}]}